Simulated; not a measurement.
{"material": "amorphous Ho₀.₆Dy₀.₄O₁.₅ on GaN", "family": "amorphous insulators on GaN and silicon carbide", "design": {"channel": "GaN", "host": "Ho", "guest": "Dy", "share": 0.4, "nitrogen": 0}, "what": "band alignment of amorphous Ho₀.₆Dy₀.₄O₁.₅ on GaN(0001)", "method": "The line-up is the mean of 10 stacks in r²SCAN, and the insulator's edges are the median of 6 vibrating cells in dielectric-dependent PBE0. All were quenched with the learned potential PET-MAD. The channel's edges are HSE06's, with spin–orbit coupling. The code is our DFT code, but for the channel's lattice and spin–orbit shift and the permittivity, which are VASP's. The interfaces are abrupt, with no interlayer. A stack has a gap if r²SCAN gives it over 0.3 eV at its one k-point. The others are averaged in, and the barriers are unsound if they are the majority. The optical permittivity is from r²SCAN in VASP.", "check_against_measurements": {"summary": "Barriers for holes were compared with 18 photoemission values from three groups, mostly of simple oxides on GaN. A change of insulator within one group's values was 0.63 eV off, against 1.03 eV for predicting no change, but among the metal oxides alone it was hardly better than predicting no change. Barriers for electrons failed the same check (1.6 eV off, no better than no change), and oxynitrides, the interface's own dipole and the other properties are unchecked.", "properties": {"barrier for holes": {"bar": "missed, with an error in a change of 0.63 eV, where 0.5 was allowed and predicting no change gives 1.03", "least_change_taken_as_resolved": "0.65 eV"}}, "failed": {"barrier for electrons": "an error in a change of 1.63 eV, against a bar of 0.50 and 1.60 for predicting no change"}}, "known_limit": "Against 12 measured cases on GaN and SiC, ten of this method's conduction edges were within about 0.8 eV, as often high as low. MgO's was about 3 eV too low, and that of an oxide of Al and Ti 1.5 eV too high. So a change in the barrier for electrons between insulators was no better than predicting none. Where our DFT code holds a lanthanide's 4f shell in the core, it uses pslibrary's PAW files with an added f projector. That projector was set by agreement with VASP, so a repeat in VASP isn't wholly independent.", "caveats": ["The learned potential treated Dy as Y. DFT has Dy with its 4f shell in the core, so the edges leave out any 4f levels.", "The learned potential treated Ho as Y. DFT has Ho with its 4f shell in the core, so the edges leave out any 4f levels.", "By our own rule, a cell is partly crystallised if its cations' strongest Bragg peak is over half a perfect crystal's. Glassy ones have 0.15 to 0.4 of it, and some lie between.", "The hybrid's gaps of these glasses can miss those of real films by about 2 eV either way. Silica's is 9.9 eV against a measured 8.9 (Afanas'ev and Stesmans, 2000), and MgO's barriers on GaN are 2.3 eV for holes and 0.1 for electrons, against a measured 1.2 and 2.8 (Supardan and colleagues, 2019)."], "percent_of_stacks_with_a_gap": 100.0, "channel_gap_ev": 3.154, "values": {"electron_barrier_ev": 0.849, "hole_barrier_ev": 1.366, "insulator_gap_ev": 5.37, "density_g_cm3": 8.39, "optical_permittivity": 3.821}, "standard_errors_of_sampling": {"electron_barrier_ev": 0.112, "hole_barrier_ev": 0.076, "insulator_gap_ev": 0.082, "density_g_cm3": 0.033, "optical_permittivity": 0.018}, "partly_crystallised_but_counted_with_the_rest": {"stacks": "3 of 10", "cells_of_the_glass": "3 of 6"}, "definitions": "The barrier for holes is the channel's valence edge less the insulator's, and that for electrons is the insulator's conduction edge less the channel's. By our own rule, the glass's valence edge passes over one filled level for every 20 anions, which in oxides usually puts it 0.2 to 0.7 eV under the highest, and with nitrogen can put it further. Its conduction edge passes over up to as many empty levels that are spread over fewer than ten atoms.", "run_times": ["r²SCAN and HSE06 on the channel's crystal in our DFT code (4 atoms): 11 s on 16 vCPUs (Intel Xeon).", "melt, quench and vibrations of the glass with PET-MAD, 6 runs (100 atoms): 1,720 to 2,027 s each on 4 vCPUs (AMD EPYC).", "r²SCAN relaxation of the glass in our DFT code, 6 runs (100 atoms): 150 to 408 s each on 16 vCPUs (Intel Xeon).", "levels of the glass in our DFT code, once with HSE06 and twice with dielectric-dependent PBE0, 6 runs (100 atoms): 287 to 446 s each on 16 vCPUs (Intel Xeon).", "melt and quench of the insulator on the channel with PET-MAD, 10 runs (277 atoms): 789 to 1,380 s each on 16 vCPUs (AMD EPYC, Intel Xeon).", "r²SCAN relaxation of the stack in our DFT code, 10 runs (367 atoms): 320 to 744 s each on 16 vCPUs (AMD EPYC, Intel Xeon)."]}